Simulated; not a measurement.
{"formula": "K2Au2ThTe4", "space_group": "C2/m", "property": "Mössbauer parameters", "of": {"nucleus": "197Au"}, "method": {"name": "r²SCAN+rVV10", "program": "dft", "known_error": "Those of linear gold(I) were 11 to 38% too small, and those of square-planar gold(III) up to 1.9 mm/s off, most of all where the measured one is near zero."}, "notes": ["Spin–orbit coupling is left out, which can move the gradients at and beside Au, Th and Te. In our tests it moved some heavy elements' by next to nothing, and Bi's in Bi₂Se₃ by over half.", "The remaining notes are on the crystal's structure and ground state.", "Without spin–orbit coupling, a narrow gap in r²SCAN+rVV10 of a compound of Sb, Te, Hg or Tl can be too wide as well as too narrow."], "caution": "The crystal's structure or ground state is in some doubt; see the notes after the results.", "structure": {"cell": {"a": 16.425, "b": 4.518, "c": 8.358, "beta": 110.09}, "sites": [["K", "4i", 0.1363, 0, 0.5879], ["Au", "4i", 0.343, 0, 0.9885], ["Th", "2a", 0, 0, 0], ["Te", "4i", 0.2024, 0, 0.2042], ["Te", "4i", 0.4914, 0, 0.2612]], "relaxed_in": "r²SCAN+rVV10", "starting_structure": "a calculated one from the Alexandria database"}, "values": {"sites": {"Au": {"isomer_shift_mm_per_s": null, "quadrupole_splitting_mm_per_s": 3.3, "Vzz_1e21_V_per_m2": 30.9, "asymmetry": 0.17, "Vzz_axis": "at 75° to its shortest bond (to Te)"}}}, "ground_state": {"method": "r²SCAN+rVV10", "program": "dft", "energy_above_hull_meV_per_atom": 27, "magnetic_order": "none"}, "notes_on_the_results": {"notes": ["The parameters are for atoms at rest. Velocities are for the γ ray of 77.3 keV. The splitting has the sign of eQVzz, for the ground level's tabulated quadrupole moment Q of +547 mb (Stone, IAEA, INDC(NDS)-0833, 2021).", "At Au the isomer shift comes out as +0.35 mm/s.", "By Löwdin's projections in the DFT code, Au's d orbitals hold 9.75 electrons, and dxy + dx²−y² − (dxz + dyz)/2 − dz² is −0.03, with z along the axis of Vzz. These counts move charge from anions to cations, so they compare only between sites with like neighbours, and to about 0.03 electron. A positive imbalance makes Vzz more positive, but uneven p orbitals, which aren't counted, often outweigh it.", "The isomer shift is against a source in Pt, from the density at the nucleus by a straight line that is fitted to the measured shifts of 12 sites. It misses those by nearly a fifth of their range, so the shift isn't given as a value.", "The remaining notes are on the crystal's structure and ground state.", "The crystal's relaxation moved far from the starting structure."]}, "run_times": {"this_property": ["r²SCAN+rVV10 single point with electric field gradients (9 atoms, 128 k-points): 53 s on 4 vCPUs (Intel Xeon).", "r²SCAN+rVV10 single point (9 atoms, 128 k-points): 25 s on 4 vCPUs (AMD EPYC).", "Together these used 5.2 vCPU-minutes."]}}